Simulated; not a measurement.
{"formula": "C8H15Cl3HgN2", "space_group": "Cc", "property": "electric field gradients and quadrupole couplings", "method": {"name": "r²SCAN+rVV10", "program": "dft", "known_error": "These runs use's own PAW data, which differ from the ground state's."}, "notes": ["The gradients are for atoms at rest. Vzz is the tensor's principal value of largest size. A coupling is the size of eQVzz/h, for the isotope's tabulated quadrupole moment Q (Stone, IAEA, INDC(NDS)-0833, 2021). A site's number counts its element's sites in the structure's order.", "Spin–orbit coupling is left out, which can move the gradients at and beside Hg. In our tests it moved some heavy elements' by next to nothing, and Bi's in Bi₂Se₃ by over half.", "We haven't compared a gradient at Hg with measurement, so the known error doesn't cover it.", "Our tests had no ²H, and no ¹⁴N in a molecule. Where water or a CH₃, NH₃ or NH₄ group turns, a measured coupling is an average, and can be far smaller.", "The remaining notes are on the crystal's structure and ground state.", "The gap in r²SCAN+rVV10 is typically 20 to 30% too narrow, by our tests."], "caution": "Some of these results are doubtful; see the notes after them.", "values": {"sites": {"N1": {"Vzz_1e21_V_per_m2": -3.98, "asymmetry": 0.05, "isotope": "14N", "quadrupole_coupling_size_MHz": 1.96, "highest_NQR_line_MHz": 1.5}, "N2": {"Vzz_1e21_V_per_m2": -3.82, "asymmetry": 0.1, "isotope": "14N", "quadrupole_coupling_size_MHz": 1.89, "highest_NQR_line_MHz": 1.46}, "H1": {"Vzz_1e21_V_per_m2": 2.62, "asymmetry": 0.13, "isotope": "2H", "quadrupole_coupling_size_MHz": 0.181, "highest_NQR_line_MHz": 0.141}, "H2": {"Vzz_1e21_V_per_m2": 2.7, "asymmetry": 0.1, "isotope": "2H", "quadrupole_coupling_size_MHz": 0.186, "highest_NQR_line_MHz": 0.145}, "H3": {"Vzz_1e21_V_per_m2": 2.55, "asymmetry": 0.03, "isotope": "2H", "quadrupole_coupling_size_MHz": 0.177, "highest_NQR_line_MHz": 0.134}, "H4": {"Vzz_1e21_V_per_m2": 2.7, "asymmetry": 0.11, "isotope": "2H", "quadrupole_coupling_size_MHz": 0.187, "highest_NQR_line_MHz": 0.145}, "H5": {"Vzz_1e21_V_per_m2": 2.66, "asymmetry": 0.03, "isotope": "2H", "quadrupole_coupling_size_MHz": 0.184, "highest_NQR_line_MHz": 0.139}, "H6": {"Vzz_1e21_V_per_m2": 2.6, "asymmetry": 0.09, "isotope": "2H", "quadrupole_coupling_size_MHz": 0.179, "highest_NQR_line_MHz": 0.138}, "H7": {"Vzz_1e21_V_per_m2": 2.64, "asymmetry": 0.04, "isotope": "2H", "quadrupole_coupling_size_MHz": 0.182, "highest_NQR_line_MHz": 0.139}, "H8": {"Vzz_1e21_V_per_m2": 2.62, "asymmetry": 0.03, "isotope": "2H", "quadrupole_coupling_size_MHz": 0.181, "highest_NQR_line_MHz": 0.137}, "H9": {"Vzz_1e21_V_per_m2": 2.57, "asymmetry": 0.08, "isotope": "2H", "quadrupole_coupling_size_MHz": 0.178, "highest_NQR_line_MHz": 0.137}, "H10": {"Vzz_1e21_V_per_m2": 2.7, "asymmetry": 0.04, "isotope": "2H", "quadrupole_coupling_size_MHz": 0.186, "highest_NQR_line_MHz": 0.142}, "H11": {"Vzz_1e21_V_per_m2": 2.7, "asymmetry": 0.03, "isotope": "2H", "quadrupole_coupling_size_MHz": 0.186, "highest_NQR_line_MHz": 0.141}, "H12": {"Vzz_1e21_V_per_m2": 2.61, "asymmetry": 0.04, "isotope": "2H", "quadrupole_coupling_size_MHz": 0.18, "highest_NQR_line_MHz": 0.137}, "H13": {"Vzz_1e21_V_per_m2": 2.59, "asymmetry": 0.1, "isotope": "2H", "quadrupole_coupling_size_MHz": 0.179, "highest_NQR_line_MHz": 0.139}, "H14": {"Vzz_1e21_V_per_m2": 2.62, "asymmetry": 0.1, "isotope": "2H", "quadrupole_coupling_size_MHz": 0.181, "highest_NQR_line_MHz": 0.14}, "H15": {"Vzz_1e21_V_per_m2": 2.57, "asymmetry": 0.09, "isotope": "2H", "quadrupole_coupling_size_MHz": 0.178, "highest_NQR_line_MHz": 0.137}, "Hg": {"Vzz_1e21_V_per_m2": 27.1, "asymmetry": 0.47, "Vzz_axis": "at 89° to its shortest bond (to Cl)", "isotope": "201Hg", "quadrupole_coupling_size_MHz": 254, "highest_NQR_line_MHz": 131}, "C1": {"Vzz_1e21_V_per_m2": -2.2, "asymmetry": 0.04}, "C2": {"Vzz_1e21_V_per_m2": -2.72, "asymmetry": 0.3}, "C3": {"Vzz_1e21_V_per_m2": -2.74, "asymmetry": 0.28}, "C4": {"Vzz_1e21_V_per_m2": 0.89, "asymmetry": 0.59}, "C5": {"Vzz_1e21_V_per_m2": 4.05, "asymmetry": 0.15}, "C6": {"Vzz_1e21_V_per_m2": 0.58, "asymmetry": 0.16}, "C7": {"Vzz_1e21_V_per_m2": 0.62, "asymmetry": 0.95}, "C8": {"Vzz_1e21_V_per_m2": 4.24, "asymmetry": 0.0}, "Cl1": {"Vzz_1e21_V_per_m2": 13.8, "asymmetry": 0.47, "isotope": "35Cl", "quadrupole_coupling_size_MHz": 27.2, "highest_NQR_line_MHz": 14.1}, "Cl2": {"Vzz_1e21_V_per_m2": 17.8, "asymmetry": 0.06, "isotope": "35Cl", "quadrupole_coupling_size_MHz": 35.2, "highest_NQR_line_MHz": 17.6}, "Cl3": {"Vzz_1e21_V_per_m2": 11.2, "asymmetry": 0.56, "isotope": "35Cl", "quadrupole_coupling_size_MHz": 22.1, "highest_NQR_line_MHz": 11.6}}}, "structure": {"cell": {"a": 17.136, "b": 10.493, "c": 7.277, "beta": 104.73}, "sites": [["N", "4a", 0, 0.1477, 0], ["N", "4a", 0.1088, 0.1974, 0.9182], ["H", "4a", 0.0281, 0.3442, 0.9625], ["H", "4a", 0.0127, 0.0553, 0.503], ["H", "4a", 0.0985, 0.3306, 0.585], ["H", "4a", 0.1546, 0.0094, 0.8989], ["H", "4a", 0.1546, 0.4136, 0.3115], ["H", "4a", 0.1709, 0.367, 0.9194], ["H", "4a", 0.1433, 0.179, 0.5883], ["H", "4a", 0.2411, 0.4255, 0.6453], ["H", "4a", 0.2286, 0.2275, 0.923], ["H", "4a", 0.185, 0.2541, 0.295], ["H", "4a", 0.256, 0.3773, 0.313], ["H", "4a", 0.2767, 0.2705, 0.6266], ["H", "4a", 0.389, 0.2625, 0.4692], ["H", "4a", 0.3902, 0.4296, 0.512], ["H", "4a", 0.4331, 0.3229, 0.7016], ["Hg", "4a", 0.3873, 0.0789, 0.0251], ["C", "4a", 0.0434, 0.2445, 0.9613], ["C", "4a", 0.0382, 0.0353, 0.9791], ["C", "4a", 0.1068, 0.0666, 0.9278], ["C", "4a", 0.1539, 0.2764, 0.6432], ["C", "4a", 0.1704, 0.2718, 0.8587], ["C", "4a", 0.2039, 0.346, 0.3621], ["C", "4a", 0.2242, 0.3328, 0.5775], ["C", "4a", 0.4231, 0.3408, 0.5498], ["Cl", "4a", 0.2858, 0.0449, 0.2888], ["Cl", "4a", 0.3932, 0.3107, 0.0518], ["Cl", "4a", 0.4896, 0.0469, 0.7706]], "relaxed_in": "r²SCAN+rVV10", "starting_structure": "a measured one from the Crystallography Open Database"}, "ground_state": {"method": "r²SCAN+rVV10", "program": "dft", "energy_above_hull_meV_per_atom": 156, "magnetic_order": "none"}, "notes_on_the_results": {"notes": ["Where the asymmetry is near 1, Vzz's sign and axis say little.", "The remaining notes are on the crystal's structure and ground state.", "Its volume ends 5% smaller than in the measured structure from which it began. The calculation leaves out thermal and zero-point expansion."]}, "run_times": {"this_property": ["r²SCAN+rVV10 single point with electric field gradients (58 atoms, 60 k-points): 97 s on 4 vCPUs (Intel Xeon)."]}}